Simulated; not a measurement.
{"fragment": "cyclo[C(CH2CH3)CH2CH2CHCH]", "formula": "C7H11", "face": "NiSi₂(111)", "about": "Part of a network of reactions for the thermal atomic layer deposition of NiSi2 on itself. The slab was cut from the crystal at rev-vdW-DF2's lattice (a = 5.437 Å), and is 10.9 Å thick, with its lowest 50% of atoms held and Si outermost. In rev-vdW-DF2 it had the lowest surface energy of 18 endings of 9 low-index faces that aren't polar, each in its smallest cell, at chemical potentials midway between those of the film's equilibria with its two neighbouring solids. In rev-vdW-DF2's tests of this slab with Cl, CO and an adatom, a finer k-mesh than the energies' moved an energy of adsorption by up to 0.02 eV (2.5%), a wider cell (where the site was the same) by 0.009 eV (1.1%), and more held layers by 0.01 eV (1.2%), where the percentages are of those energies' mean size.", "method": "Plane-wave PAW DFT. rev-vdW-DF2 made the structures and vibrations, from starts that learned potentials proposed, and r²SCAN+rVV10, optB88-vdW and RPBE are single points on those structures. optB88-vdW is close kin to rev-vdW-DF2, so their agreement shows little, and RPBE has no dispersion, so it binds large fragments too weakly. A star marks what is adsorbed. Each fragment is alone in its cell on a clean face, where a film that grows is crowded and rough. Energies are electronic, with no zero-point energy unless they say so. The slab is Ni36Si72, with its lowest 54 atoms held, in a cell of 1.15 nm² by 30 Å, with a dipole correction. Its k-mesh is 2×2 shifted for structures and 3×3 shifted for energies, which are extrapolated from a Gaussian smearing of 0.2 eV. Each energy had a search for lower electronic states. rev-vdW-DF2's also tested for a magnet, and the other methods have spin only where it found one. Free molecules and solids were relaxed in rev-vdW-DF2 too, in cells and meshes of their own, and each method has one cutoff for them and the slab. Atoms count as bonded within 1.22 times the sum of their covalent radii plus 0.1 Å, and hollows of different stacking aren't told apart. Wavenumbers are with the slab held still, so by the reduced mass the stretch of a bond to one of its atoms is too low, by up to about half where that atom is much the lighter.", "search": "The learned potential PET-MAD relaxed 112 starts, which were made by docking it at random sites. It then tried 96 changes to the lowest. Another learned potential relaxed 144 more starts. DFT relaxed 5 of the proposed structures.", "known_errors": ["Against 9 binding energies of H, O and small molecules on Ru, Rh and Ir, derived from measurements, the mean absolute error was 0.33 eV (29% of the mean size) in rev-vdW-DF2, 0.49 (43%) in r²SCAN+rVV10, 0.33 (29%) in optB88-vdW and 0.29 (25%) in RPBE. In rev-vdW-DF2, all of them were too strong. RPBE's error is mostly that of NH₃ and two alkanes, which it binds too weakly or not at all. In rev-vdW-DF2, 7 differences between them of over 0.2 eV (0.61 on average) were 25% off, and 100% had the right sign. So rev-vdW-DF2 missed our pass mark (0.2 eV and 25%, with differences under 50% off and 85% right in sign). Trends between faces are barely tested. No measured case had a halogen, a precursor or a large ligand, or was on Mo or a compound.", "A random 75 early fragments were searched again, about three times as hard and from another seed. In rev-vdW-DF2 that found a state over 0.1 eV lower (3% of a mean formation energy) in 6 of them, by at most 0.8 eV. The larger ones among them had had about 50 to 65 starts on PET-MAD, where later ones have 112."], "first_starts_that_became_something_else_on_PET-MAD": {"[CH3][CH2][C]12[CH][CH]1[CH2][CH2]2*": 1, "cyclo[C(CH2CH3)CCHCH2CH2]* + H*": 1}, "formation_energy_eV": {"reaction": "7 CH4(g) → cyclo[C(CH2CH3)CH2CH2CHCH]* + 8.5 H2(g)", "rev-vdW-DF2": 5.12, "r²SCAN+rVV10": 5.8, "optB88-vdW": 5.01, "RPBE": 7.07, "range": "2.06 eV, 36% of their mean size (0.79 eV without RPBE)", "signs": "agree"}, "in_rev-vdW-DF2": {"bonded": "C to 1 Si", "bonds_to_the_slab_Å": {"C11–Si(s)": [1.94]}, "own_bonds_Å": {"C1–C5": 1.53, "C5–C8": 1.5, "C8–C9": 1.35, "C9–C11": 1.5, "C11–C13": 1.55, "C8–C16": 1.51, "C13–C16": 1.55}, "bader_charge_e": -0.55, "bader_charges_e": {"C1": 0.03, "C5": 0.05, "C8": -0.04, "C9": -0.07, "C11": -0.58, "C13": 0.04, "C16": 0.03}, "work_function_eV": {"clean": 4.74, "with_it": 4.3}, "largest_move_of_a_slab_atom_Å": 0.07, "poses_and_their_eV_above_it_on_the_structures_mesh": [["C to 1 Si", 0.0], ["C to 1 Si", 0.05], ["C to 1 Si (×3)", 0.19], ["C to 1 Si (×3)", 0.27]], "structure_Å": "C1 0.00 0.00 3.68; H2 0.03 -0.35 2.64; H3 0.96 -0.25 4.15; H4 -0.78 -0.57 4.20; C5 -0.27 1.50 3.75; H6 -0.24 1.85 4.80; H7 0.56 2.05 3.25; C8 -1.56 1.95 3.14; C9 -2.49 1.19 2.53; H10 -2.43 0.11 2.39; C11 -3.64 1.99 2.01; H12 -4.63 1.54 2.24; C13 -3.44 3.38 2.68; H14 -3.67 4.23 2.00; H15 -4.14 3.47 3.53; C16 -1.98 3.40 3.17; H17 -1.88 3.83 4.18; H18 -1.33 4.00 2.52; Si(s) -3.64 2.04 0.07"}, "run_times": ["a search for a fragment's poses with the learned potential PET-MAD (126 atoms): 1,226 s on 16 vCPUs (Intel Xeon).", "relaxations with a learned potential, and not DFT (126 atoms): 22 s on one shared H100.", "rev-vdW-DF2 relaxation of a slab, 6 runs (108 to 126 atoms): 33 to 843 s each on 16 vCPUs (AMD EPYC, Intel Xeon).", "rev-vdW-DF2 single point on a slab, with a search for lower electronic states, 3 runs (108 to 126 atoms): 26 to 335 s each on 16 vCPUs (AMD EPYC).", "r²SCAN+rVV10 single point on a slab, with a search for lower electronic states, 2 runs (108 to 126 atoms): 154 to 505 s each on 16 vCPUs (AMD EPYC, Intel Xeon).", "optB88-vdW single point on a slab, with a search for lower electronic states, 2 runs (108 to 126 atoms): 47 to 86 s each on 16 vCPUs (AMD EPYC).", "RPBE single point on a slab, with a search for lower electronic states, 2 runs (108 to 126 atoms): 34 to 45 s each on 16 vCPUs (AMD EPYC).", "rev-vdW-DF2 force constants of an adsorbate by finite differences in the DFT code, 3 runs (126 atoms): 630 to 1,751 s each on 16 vCPUs (AMD EPYC, Intel Xeon)."]}